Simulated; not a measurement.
{"fragment": "C2H6", "formula": "C2H6", "face": "Rh(211)", "about": "Part of a network of reactions for the thermal atomic layer deposition of Rh on itself. The slab was cut from the crystal at rev-vdW-DF2's lattice (a = 3.811 Å), and is 8.4 Å thick, with its lowest 50% of atoms held. It has (111) terraces three atoms wide, between (100) steps. In rev-vdW-DF2's tests of this slab with Cl, CO and an adatom, a finer k-mesh than the energies' moved an energy of adsorption by up to 0.02 eV (1.3%), a wider cell (where the site was the same) by 0.006 eV (0.4%), and more held layers by 0.03 eV (1.7%), where the percentages are of those energies' mean size. The clean slab has no moment in rev-vdW-DF2, but r²SCAN+rVV10 has a magnetic state that is 2 meV an atom lower, which isn't used.", "method": "Plane-wave PAW DFT. rev-vdW-DF2 made the structures and vibrations, from starts that learned potentials proposed, and r²SCAN+rVV10, optB88-vdW and RPBE are single points on those structures. optB88-vdW is close kin to rev-vdW-DF2, so their agreement shows little, and RPBE has no dispersion, so it binds large fragments too weakly. A star marks what is adsorbed. Each fragment is alone in its cell on a clean face, where a film that grows is crowded and rough. Energies are electronic, with no zero-point energy unless they say so. The slab is Rh72, with its lowest 36 atoms held, in a cell of 1.07 nm² by 25 Å, with a dipole correction. Its k-mesh is 2×2 shifted for structures and 3×3 for energies, which are extrapolated from a Gaussian smearing of 0.2 eV. Each energy had a search for lower electronic states. rev-vdW-DF2's also tested for a magnet, and the other methods have spin only where it found one. Free molecules and solids were relaxed in rev-vdW-DF2 too, in cells and meshes of their own, and each method has one cutoff for them and the slab. Atoms count as bonded within 1.22 times the sum of their covalent radii plus 0.1 Å, and hollows of different stacking aren't told apart. Wavenumbers are with the slab held still, so by the reduced mass the stretch of a bond to one of its atoms is too low, by up to about half where that atom is much the lighter.", "search": "The learned potential PET-MAD relaxed 40 starts, which were made by docking it at random sites. It then tried 16 changes to the lowest. Another learned potential relaxed 96 more starts. DFT relaxed 5 of the proposed structures.", "known_errors": ["Against 9 binding energies of H, O and small molecules on Ru, Rh and Ir, derived from measurements, the mean absolute error was 0.33 eV (29% of the mean size) in rev-vdW-DF2, 0.49 (43%) in r²SCAN+rVV10, 0.33 (29%) in optB88-vdW and 0.29 (25%) in RPBE. In rev-vdW-DF2, all of them were too strong. RPBE's error is mostly that of NH₃ and two alkanes, which it binds too weakly or not at all. In rev-vdW-DF2, 7 differences between them of over 0.2 eV (0.61 on average) were 25% off, and 100% had the right sign. So rev-vdW-DF2 missed our pass mark (0.2 eV and 25%, with differences under 50% off and 85% right in sign). Trends between faces are barely tested. No measured case had a halogen, a precursor or a large ligand, or was on Mo or a compound.", "A random 75 early fragments were searched again, about three times as hard and from another seed. In rev-vdW-DF2 that found a state over 0.1 eV lower (3% of a mean formation energy) in 6 of them, by at most 0.8 eV. The larger ones among them had had about 50 to 65 starts on PET-MAD, where later ones have 112."], "adsorption_energy_eV": {"reaction": "C2H6(g) → C2H6*", "rev-vdW-DF2": -0.39, "r²SCAN+rVV10": -0.56, "optB88-vdW": -0.42, "RPBE": 0.17, "range": "0.73 eV, 190% of their mean size (0.17 eV without RPBE)", "signs": "differ, but only by RPBE's"}, "formation_energy_eV": {"reaction": "2 CH4(g) → C2H6* + H2(g)", "rev-vdW-DF2": 0.32, "r²SCAN+rVV10": 0.25, "optB88-vdW": 0.3, "RPBE": 1.0, "range": "0.75 eV, 160% of their mean size (0.07 eV without RPBE)", "signs": "agree"}, "desorption": {"about": "Whole, by detailed balance with an ideal gas, assuming that every collision sticks with no barrier, on 15 sites a nm². It may react sooner. The adsorbate's atoms vibrate harmonically on a rigid slab, with imaginary modes and those under 50 cm⁻¹ raised to that, which understates the entropy of what is loosely bound.", "°C": [200, 300, 400], "rev-vdW-DF2_zero_point_change_on_adsorbing_eV": -0.02, "free_energy_of_adsorption_at_10_Pa_eV": {"rev-vdW-DF2": [0.6, 0.8, 1.0], "r²SCAN+rVV10": [0.44, 0.64, 0.84], "optB88-vdW": [0.58, 0.78, 0.98]}, "log10_rate_constant_per_s": {"rev-vdW-DF2": [10.6, 11.2, 11.6], "r²SCAN+rVV10": [8.8, 9.7, 10.4], "optB88-vdW": [10.3, 11.0, 11.4], "range": [1.8, 1.5, 1.2]}, "unbound_at_this_structure_or_too_weakly_bound_for_a_rate_in": ["RPBE"]}, "in_rev-vdW-DF2": {"bonded": "no bond to the slab", "bonds_to_the_slab_Å": "none, and the nearest contact is 2.04 Å", "own_bonds_Å": {"C1–H2": 1.1, "C1–H3": 1.11, "C1–H4": 1.13, "C1–C5": 1.52, "C5–H6": 1.1, "C5–H7": 1.12, "C5–H8": 1.1}, "bader_charge_e": 0.04, "bader_charges_e": {"C1": -0.01, "H2": 0.03, "H3": 0.02, "H4": -0.02, "C5": 0.03, "H6": 0.01, "H7": -0.03, "H8": 0.01}, "work_function_eV": {"clean": 5.15, "with_it": 4.58}, "largest_move_of_a_slab_atom_Å": 0.04, "wavenumbers_cm-1": "24 52 77 110 121 190 357 761 811 986 1114 1171 1297 1352 1390 1412 1428 1474 2618 2729 2914 2971 2987 3028", "structure_Å": "C1 0.00 0.00 2.58; H2 -0.54 0.45 3.43; H3 0.40 0.84 1.97; H4 -0.81 -0.56 2.02; C5 1.10 -0.96 3.01; H6 0.71 -1.81 3.57; H7 1.65 -1.37 2.13; H8 1.86 -0.44 3.62"}, "run_times": ["a search for a fragment's poses with the learned potential PET-MAD (80 atoms): 231 s on 16 vCPUs (AMD EPYC).", "relaxations with a learned potential, and not DFT (80 atoms): 21 s on one shared H100.", "rev-vdW-DF2 relaxation of a slab, 6 runs (72 to 80 atoms): 34 to 860 s each on 16 vCPUs (AMD EPYC, Intel Xeon).", "rev-vdW-DF2 single point on a slab, with a search for lower electronic states, 3 runs (72 to 80 atoms): 25 to 363 s each on 16 vCPUs (AMD EPYC).", "r²SCAN+rVV10 single point on a slab, with a search for lower electronic states, 2 runs (72 to 80 atoms): 122 to 1,025 s each on 16 vCPUs (AMD EPYC, Intel Xeon).", "optB88-vdW single point on a slab, with a search for lower electronic states, 2 runs (72 to 80 atoms): 38 to 47 s each on 16 vCPUs (AMD EPYC).", "RPBE single point on a slab, with a search for lower electronic states, 2 runs (72 to 80 atoms): 29 to 167 s each on 16 vCPUs (AMD EPYC, Intel Xeon).", "rev-vdW-DF2 force constants of an adsorbate by finite differences in the DFT code, 2 runs (80 atoms): 543 to 1,426 s each on 16 vCPUs (AMD EPYC, Intel Xeon)."]}